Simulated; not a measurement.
{"material": "amorphous Si₅₁Mg₄₉ oxide", "nominal_atomic_percent": {"Mg": 19.52, "O": 60.16, "Si": 20.32}, "how_its_cells_were_made": "The learned potential PET-MAD-S 1.6 cooled 6 melts of about 98 atoms (starting temperature 3600 to 3900 K) at 78 to 86 K/ps, with its pressure corrected to DFT's, to 45% of their starting temperature, and then to 300 K in a few ps. VASP, in r²SCAN+rVV10 without spin, then relaxed each glass's atoms and volume at 0 K. Springs kept the hot anions from pairing. So fast a quench leaves more disorder than a real glass has, and the composition may really crystallise or unmix.", "cell": "Number 3 of 6. One cell's values scatter about the glass's.", "atoms_in_the_cell": {"Mg": 20, "O": 60, "Si": 20}, "structure": {"method": "A learned potential's quench, last relaxed in r²SCAN+rVV10 by our DFT code.", "cubic_cell_side_angstrom": 10.649, "positions_angstrom": {"Mg": [[0.29, 9.09, 9.34], [9.93, 0.58, 0.02], [2.21, 5.81, 5.62], [8.42, 2.7, 8.24], [2.0, 4.54, 2.49], [5.49, 0.83, 9.25], [0.62, 0.29, 6.97], [2.9, 6.71, 10.37], [4.57, 0.43, 3.34], [0.62, 3.17, 10.32], [5.0, 6.91, 6.46], [3.96, 1.91, 0.67], [8.69, 8.36, 0.6], [7.46, 5.79, 7.61], [3.86, 9.55, 0.88], [6.4, 8.55, 2.9], [5.06, 3.72, 7.39], [3.26, 7.73, 3.15], [7.28, 5.9, 1.27], [3.09, 1.86, 6.21]], "O": [[0.72, 1.71, 0.97], [0.59, 4.2, 5.68], [7.02, 7.38, 10.6], [3.09, 3.62, 7.12], [3.0, 7.17, 6.92], [0.71, 0.41, 9.21], [1.59, 7.22, 4.38], [9.56, 2.58, 4.51], [10.52, 9.45, 0.68], [8.95, 9.54, 9.55], [0.64, 6.28, 7.03], [3.42, 0.3, 10.08], [4.53, 6.88, 4.48], [9.09, 4.62, 7.46], [3.19, 5.07, 9.32], [4.53, 1.55, 4.93], [7.53, 8.61, 4.58], [0.87, 4.78, 0.69], [1.21, 2.77, 3.29], [9.38, 2.67, 10.02], [8.13, 9.33, 7.15], [2.16, 8.69, 1.71], [0.75, 0.02, 2.93], [0.22, 5.63, 2.92], [7.14, 6.47, 5.87], [3.04, 1.04, 2.21], [10.37, 8.27, 2.87], [5.66, 0.61, 0.7], [7.23, 3.75, 0.48], [7.36, 6.73, 3.06], [5.17, 1.75, 7.36], [5.36, 4.86, 2.93], [5.91, 6.96, 8.23], [2.57, 0.6, 7.55], [4.59, 9.19, 2.72], [6.64, 4.23, 8.59], [2.33, 2.51, 9.47], [5.04, 2.73, 9.86], [3.05, 4.73, 4.21], [8.74, 0.15, 5.06], [6.48, 0.78, 3.17], [7.21, 2.19, 5.8], [8.27, 1.35, 1.21], [0.76, 8.95, 7.3], [6.27, 9.44, 9.07], [5.39, 5.2, 0.33], [7.53, 9.55, 1.63], [1.53, 7.56, 9.25], [1.25, 1.59, 5.54], [3.51, 3.62, 1.48], [5.15, 4.82, 5.82], [4.41, 8.04, 10.29], [6.18, 10.39, 5.87], [9.5, 6.78, 4.79], [7.48, 0.95, 8.68], [3.33, 6.17, 1.71], [9.22, 6.35, 0.88], [9.33, 3.86, 1.79], [0.81, 4.07, 8.38], [9.56, 1.68, 6.98]], "Si": [[4.38, 4.94, 1.61], [7.89, 6.97, 4.57], [2.28, 0.86, 9.09], [8.57, 2.88, 0.76], [0.12, 7.03, 3.81], [6.0, 3.96, 10.06], [4.6, 5.24, 4.37], [7.75, 10.01, 8.6], [0.5, 2.78, 4.8], [5.79, 1.33, 5.92], [1.47, 1.38, 2.35], [0.71, 9.28, 2.05], [10.64, 4.8, 7.14], [5.85, 7.87, 9.58], [10.2, 5.24, 1.47], [8.75, 1.68, 5.58], [2.47, 3.92, 8.55], [7.66, 9.77, 5.67], [1.58, 7.58, 7.61], [6.94, 0.4, 1.7]]}}, "density": {"method": "The volume that VASP's r²SCAN+rVV10 gave after the learned potential's quench.", "known_error": "It was 4% from the measured density (root mean square) in 45 oxide glasses and dense films.", "g_per_cm3": 2.76}, "thermal_conductivity": {"method": "Calculated by the harmonic theory of Allen and Feldman, in r²SCAN+rVV10 without spin, by our plane-wave PAW DFT code. That relaxed the cell's atoms again at its volume, to 0.003 eV/Å, and found its force constants by perturbation theory, at 500 eV and Γ. They were interpolated to 4×4×4 wavevectors, with the long-ranged forces of the Born charges. A mode's diffusivity sums its couplings to the others by the heat flux, and we gave that sum's delta function a Gaussian's standard deviation of 1.4 meV, which is four spacings of the lower half of the modes. The modes have Bose–Einstein statistics, and the structure is frozen at every temperature. Anharmonicity, the long free paths of sound waves, any electrons' heat and a film's interfaces are left out.", "known_error": "It usually reads low, and it failed its check on films. For about 55 bulk oxide glasses at room temperature, it gave a median 0.8 of the measured value, and 0.65 to 1.1 for eight in ten. About a quarter of those were measured as diffusivities, which we multiplied by our own heat capacities. For 19 oxide and nitride films the median was 0.8 too, but that range was 0.5 to 1.6, and it predicted the changes between one laboratory's films no better than assuming none. In–Zn and In–Ga–Zn oxides read 0.45 to 0.75, and no oxide of Hf or Zr could be checked. Other temperatures are nearly unchecked, and the cold values can be much lower still, as Si₃N₄'s was at 100 K.", "at_300_k_w_per_m_k": 1.08, "along_x_y_and_z_at_300_k_w_per_m_k": [1.08, 1.09, 1.06], "by_temperature_w_per_m_k": {"100 K": 0.492, "150 K": 0.726, "200 K": 0.887, "250 K": 0.999, "300 K": 1.08, "400 K": 1.18, "500 K": 1.24, "600 K": 1.28}}, "dielectric_response": {"method": "Perturbation theory in r²SCAN+rVV10 by our DFT code, on a shifted 2×2×2 mesh, with the ions' part from the harmonic modes at Γ. One soft mode can dominate that part in a cell.", "known_error": "These weren't themselves checked against measurements. In 356 oxide cells both constants were a median 2% above those of a method in VASP, whose static constant erred by about 25% against measured oxides. That one was 1.6 to 1.8 times too high for five of nine films with much La or Zr, and only 0.4 to 0.6 of the four highest measured constants, those of Nb₂O₅, SrTa₂O₆, LaLuO₃ and a bismuth borate.", "electronic_dielectric_constant": 2.53, "static_dielectric_constant": 6.68, "mean_born_charges_e": {"Mg": 2.03, "O": -1.69, "Si": 3.04}}, "run_times": ["r²SCAN+rVV10 relaxation, perturbation theory with a field and Allen–Feldman sums in our DFT code (100 atoms): 451 s on 16 vCPUs (AMD EPYC)."]}